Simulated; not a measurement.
{"formula": "Na2CuPt2O6", "space_group": "C2/m", "property": "band gap", "method": {"name": "HSE06, without phonons or spin–orbit coupling, but for the values that name the coupling", "program": "dft", "known_error": "In our tests on nine magnetic oxides of copper, HSE06's gap was always wider than the measured one, by 1.4 eV on average."}, "notes": ["Whether the gap is direct is judged in the zone of the magnetic cell, which is twice as large as the crystal's primitive cell and folds its bands.", "Excitations within a partly filled d shell can absorb light far below this gap.", "That is with the moments along c, and is only an estimate, since a magnet's band edges may be other states in the two methods.", "The remaining notes are on the crystal's structure and ground state.", "r²SCAN can choose the wrong magnetic order, or give one to a crystal that really has none."], "structure": {"cell": {"a": 5.243, "b": 9.478, "c": 5.566, "beta": 107.41}, "sites": [["Na", "4g", 0, 0.1598, 0], ["Cu", "2c", 0, 0, 0.5], ["Pt", "4h", 0, 0.3349, 0.5], ["O", "4i", 0.2649, 0, 0.3169], ["O", "8j", 0.2313, 0.1793, 0.6969]], "relaxed_in": "r²SCAN", "starting_structure": "a calculated one from the Alexandria database"}, "values": {"band_gap_eV": 3.43, "gap_type": "direct", "least_direct_gap_eV": 3.43, "band_gap_with_spin_orbit_eV": 3.43, "sizes_of_the_largest_moments_within_atomic_spheres_μB": {"Cu": 0.76}}, "ground_state": {"method": "r²SCAN", "program": "dft", "energy_above_hull_meV_per_atom": 0, "band_gap_eV": 1.04, "band_gap_with_spin_orbit_eV": 1.03, "magnetic_order": "antiferromagnetic"}, "notes_on_the_results": {"notes": ["Spin–orbit coupling doesn't change the gap in r²SCAN on this structure, and so is taken not to change HSE06's."]}, "run_times": {"this_property": ["HSE06 single point with band energies (22 atoms, 32 k-points, bands at 7 k-points, spin-polarised): 39 s on 16 vCPUs (AMD EPYC)."]}}